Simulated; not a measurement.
{"formula": "Ta2V4Ge3C3", "space_group": "C2/c", "property": "electric field gradients and quadrupole couplings", "method": {"name": "r²SCAN", "program": "dft", "known_error": "In our tests on 74 crystals, 83 quadrupole couplings of various elements lay typically 10% from the measured ones, and within 25% four times in five, though small ones can be far off."}, "notes": ["The gradients are for atoms at rest. Vzz is the tensor's principal value of largest size. A coupling is the size of eQVzz/h, for the isotope's tabulated quadrupole moment Q (Stone, IAEA, INDC(NDS)-0833, 2021). A site's number counts its element's sites in the structure's order.", "Spin–orbit coupling is left out, which can move the gradients at and beside Ta. In our tests it moved some heavy elements' by next to nothing, and Bi's in Bi₂Se₃ by over half."], "caution": "Some of these results are doubtful; see the notes after them.", "values": {"sites": {"Ta": {"Vzz_1e21_V_per_m2": -2.15, "asymmetry": 0.09, "isotope": "181Ta", "quadrupole_coupling_size_MHz": 165, "highest_NQR_line_MHz": 35.3}, "V1": {"Vzz_1e21_V_per_m2": -0.71, "asymmetry": 0.3, "Vzz_axis": "at 15° to its shortest bond (to C)", "isotope": "51V", "quadrupole_coupling_size_MHz": 0.891, "highest_NQR_line_MHz": 0.189}, "V2": {"Vzz_1e21_V_per_m2": -0.76, "asymmetry": 0.14, "Vzz_axis": "towards a neighbouring C", "isotope": "51V", "quadrupole_coupling_size_MHz": 0.96, "highest_NQR_line_MHz": 0.205}, "Ge1": {"Vzz_1e21_V_per_m2": -15.7, "asymmetry": 0.28, "isotope": "73Ge", "quadrupole_coupling_size_MHz": 74.6, "highest_NQR_line_MHz": 12.4}, "Ge2": {"Vzz_1e21_V_per_m2": -15.5, "asymmetry": 0.29, "isotope": "73Ge", "quadrupole_coupling_size_MHz": 73.7, "highest_NQR_line_MHz": 12.2}, "C1": {"Vzz_1e21_V_per_m2": 0.11, "asymmetry": 0.15}, "C2": {"Vzz_1e21_V_per_m2": 0.12, "asymmetry": 0.11}}}, "structure": {"cell": {"a": 9.238, "b": 5.332, "c": 12.604, "beta": 104.13}, "sites": [["Ta", "8f", 0.0507, 0.0835, 0.9017], ["V", "8f", 0.1117, 0.417, 0.0852], ["V", "8f", 0.2214, 0.4167, 0.4148], ["Ge", "4e", 0, 0.5486, 0.25], ["Ge", "8f", 0.1839, 0.1003, 0.2497], ["C", "4c", 0.25, 0.25, 0], ["C", "8f", 0.0845, 0.2529, 0.5]], "relaxed_in": "r²SCAN", "starting_structure": "a calculated one from the Open Quantum Materials Database"}, "ground_state": {"method": "r²SCAN", "program": "dft", "energy_above_hull_meV_per_atom": 10, "magnetic_order": "none"}, "notes_on_the_results": {"notes": ["By Löwdin's projections, V1's d orbitals hold 3.93 electrons, and dxy + dx²−y² − (dxz + dyz)/2 − dz² is −0.03, with z along the axis of Vzz; V2's d orbitals hold 3.93 electrons, and dxy + dx²−y² − (dxz + dyz)/2 − dz² is −0.03, with z along the axis of Vzz. These counts move charge from anions to cations, so they compare only between sites with like neighbours, and to about 0.03 electron. A positive imbalance makes Vzz more positive, but uneven p orbitals, which aren't counted, often outweigh it.", "At Ta, Ge1, Ge2, C1 and C2, a coarser mesh of k-points may change the gradient by up to a quarter, or by 0.04 × 10²¹ V/m² where it is small."]}, "run_times": {"this_property": ["r²SCAN single point with electric field gradients, 2 runs (24 atoms): 41 s (720 k-points) and 43 s (288 k-points) on 16 vCPUs.", "r²SCAN single point (24 atoms, 288 k-points): 43 s on 16 vCPUs (AMD EPYC).", "Together these used 34 vCPU-minutes."]}}